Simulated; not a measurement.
{"formula": "TiSe5", "space_group": "Cmcm", "property": "a calculation that gave no result", "of": {"calculation": "the study of a defect", "settings": {"put": "vacancy", "on": "Se", "light": true}}, "method": {"name": "the study of a defect, for the crystal as relaxed in r²SCAN+rVV10", "program": "dft"}, "caution": "The crystal's structure or ground state is in some doubt; see the notes after the results.", "structure": {"cell": {"a": 3.565, "b": 13.451, "c": 12.183}, "sites": [["Ti", "4c", 0, 0.1819, 0.25], ["Se", "4c", 0, 0.8249, 0.25], ["Se", "8f", 0, 0.284, 0.0634], ["Se", "8f", 0, 0.4314, 0.6543]], "relaxed_in": "r²SCAN+rVV10", "starting_structure": "a calculated one, made by putting other elements into a structure from the Materials Project or the Crystallography Open Database and relaxing it with the learned potential PET-OMat"}, "ground_state": {"method": "r²SCAN+rVV10", "program": "dft", "energy_above_hull_meV_per_atom": 4, "magnetic_order": "none"}, "notes_on_the_results": {"notes": ["The crystal has no gap in HSE06, so its defects have no levels.", "The remaining notes are on the crystal's structure and ground state.", "The ground state's bands, in r²SCAN+rVV10, touch or overlap only slightly, and that functional can close a real gap."]}, "run_times": {"this_calculation": ["r²SCAN single point, 2 runs (12 atoms): 11 s (40 k-points) and 23 s (225 k-points) on 4 vCPUs (AMD EPYC).", "r²SCAN single point with band energies, 3 runs (12 atoms, 80 k-points): from 13 s (bands at 74 k-points) to 33 s (bands at 501 k-points) on 16 vCPUs (AMD EPYC), summing to 64 s.", "r²SCAN single point with band energies, 2 runs (12 atoms, 80 k-points): 19 s (bands at 36 k-points) and 24 s (bands at 44 k-points) on 4 vCPUs (AMD EPYC).", "HSE06 single point with band energies (12 atoms, 80 k-points, bands at 5 k-points): 5.4 min on 16 vCPUs (AMD EPYC).", "HSE06 single point (12 atoms, 80 k-points): 2.0 min on 16 vCPUs (AMD EPYC).", "Together these used 2.3 vCPU-hours."]}}